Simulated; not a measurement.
{"formula": "NiRh2Pt6", "space_group": "C2/m", "property": "orbital make-up of the electronic states", "method": {"name": "r²SCAN, with Löwdin's projections of the states", "program": "our DFT code", "known_error": "In our tests on 61 crystals, our DFT code and VASP agreed within 0.05 eV on a centre and 1 point on a share nine times in ten, but another choice of orbitals often changes a share by 10 to 60% of itself, and typically moves a centre by 0.1 eV, or by 0.3 for an early metal's d and 0.7 for a metal's p."}, "notes": ["Our DFT code projects the states on free atoms' orbitals, made orthogonal by Löwdin's method, and our own script averages over energy, so counts and shares are approximate.", "A shell's centre is the mean energy of the middle 80% of its filled states, over all its element's atoms, and its marks are the means around their 10% and 90% points. Its count includes its share of the bonds, so a formally empty shell has one too.", "Energies are from the Fermi level, and states are counted down to −12 eV. A shell may have gaps between its marks, so its centre is a mean and needn't be a level. Weight in a distant band can pull a mark far out, and the centre too.", "Densities of states are of both spins, and are converged to about 5%, except beside narrow peaks and in dips. Those at the Fermi level are averaged over about 0.1 eV, so beside a steep edge they take in its tail.", "The rest of the states lies in shells that aren't named, such as most elements' outer s, or in no orbital, as between the atoms. Most metals' empty p shells aren't projected on, so their neighbours' counts and shares take in part of that weight.", "These states are calculated without spin–orbit coupling, which would split Pt 5d.", "The remaining notes are on the crystal's structure and ground state.", "The magnetic orders were compared without spin–orbit coupling, which is strong on Rh, and can change which is lowest.", "r²SCAN can give a metal moments that are too large, or that the real one lacks, and can choose the wrong order."], "values": {"filled_shells": {"Ni 3d": {"electrons_per_atom": 8.6, "centre_eV": -2.64, "lower_mark_eV": -4.7, "upper_mark_eV": -1.0}, "Rh 4d": {"electrons_per_atom": 8.2, "centre_eV": -2.85, "lower_mark_eV": -5.6, "upper_mark_eV": -0.5}, "Pt 5d": {"electrons_per_atom": 8.9, "centre_eV": -3.61, "lower_mark_eV": -6.2, "upper_mark_eV": -0.9}}, "states_at_the_fermi_level_per_eV_per_atom": 1.08, "mean_states_per_eV_per_atom_in_ranges_from_the_fermi_level": {"−1.5 to 0 eV": 1.21, "−0.3 to 0 eV": 1.08, "0 to 0.3 eV": 1.12, "0 to 1.5 eV": 0.7}, "shares_at_the_fermi_level_percent": {"Pt 5d": 57, "Rh 4d": 30, "Ni 3d": 7, "the rest": 6}, "states_at_the_fermi_level_per_eV_per_atom_of_its_element": {"Ni 3d": 0.64, "Rh 4d": 1.46, "Pt 5d": 0.93}}, "structure": {"cell": {"a": 14.223, "b": 2.75, "c": 8.233, "beta": 124.9}, "sites": [["Ni", "2a", 0, 0, 0], ["Rh", "4i", 0.331, 0, 0.6643], ["Pt", "4i", 0.003, 0, 0.3267], ["Pt", "4i", 0.3323, 0, 0.3331], ["Pt", "4i", 0.3402, 0, 0.9971]], "relaxed_in": "r²SCAN", "starting_structure": "a calculated one from the Alexandria database"}, "ground_state": {"method": "r²SCAN", "program": "our DFT code", "energy_above_hull_meV_per_atom": 24, "magnetic_order": "antiferromagnetic"}, "notes_on_the_results": {"notes": ["Within 1.5 eV of the Fermi level the density of states, per eV and atom and averaged over about 0.1 eV, is highest (1.36) at −1.30 eV. Within 1.5 eV of the Fermi level it is lowest (0.28) at +1.40 eV."]}, "run_times": {"this_property": ["Our DFT code, r²SCAN single point with density of states (18 atoms, 13×13×13 k-mesh, 24×24×24 k-mesh for the density of states, spin-polarised): 16 min on 32 vCPUs (AMD EPYC)."]}}